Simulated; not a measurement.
{"formula": "ZrSiSb", "space_group": "P4/nmm", "property": "plasma frequency and Fermi velocity", "method": {"name": "r²SCAN", "program": "The DFT code and BoltzTraP2 26.3.1", "known_error": "In our tests on 28 metals, its plasma frequencies missed the measured ones by 13% in the median and were mostly too high, most of all in the magnets Fe and FeSn, at 1.7 and 2.6 times the measured."}, "notes": ["BoltzTraP2 interpolated the bands from 165 irreducible k-points. The sums over the Fermi surface are at 300 K, without spin–orbit coupling. The plasma frequency is Drude's, unscreened. All electrons are taken to have one mean free path λ, which isn't calculated. Correlations that make electrons heavier are left out."], "structure": {"origin_choice": 2, "cell": {"a": 3.749, "c": 8.699}, "sites": [["Zr", "2c", 0.25, 0.25, 0.2434], ["Si", "2a", 0.75, 0.25, 0], ["Sb", "2c", 0.25, 0.25, 0.6083]], "relaxed_in": "r²SCAN", "starting_structure": "a calculated one from the Alexandria database"}, "values": {"plasma_frequency_eV": 4.36, "rms_fermi_velocity_1e5_m_per_s": 6.73, "resistivity_times_mean_free_path_1e-16_ohm_m2": 18.2, "lowest_plasma_frequency_eV": 2.54, "highest_plasma_frequency_eV": 5.03, "resistivity_times_mean_free_path_along_best_axis_1e-16_ohm_m2": 13.8, "resistivity_times_mean_free_path_along_worst_axis_1e-16_ohm_m2": 50.5}, "ground_state": {"method": "r²SCAN", "program": "dft", "energy_above_hull_meV_per_atom": 21, "magnetic_order": "none"}, "notes_on_the_results": {"notes": ["The plasma frequency is 5.03 eV in the ab plane and 2.54 along c, with a root mean square of 4.36. On their own k-mesh, these sums have 0.33 states per eV and atom at the Fermi level.", "The resistivity times λ is 13.8 × 10⁻¹⁶ Ω m² in the ab plane and 50.5 along c, with a harmonic mean of 18.2."]}, "run_times": {"this_property": ["r²SCAN single point with band energies, 2 runs (6 atoms, 384 k-points): 11 s (bands at 165 k-points) and 12 s (bands at 72 k-points) on 4 vCPUs (AMD EPYC).", "r²SCAN single point with band energies (6 atoms, 384 k-points, bands at 320 k-points): 8 s on 16 vCPUs (AMD EPYC).", "BoltzTraP2, band interpolation and Boltzmann transport, 2 runs (6 atoms, 4 bands): 4 s (72 irreducible k-points) and 5 s (165 irreducible k-points) on 4 vCPUs (AMD EPYC).", "Together these used 4.3 vCPU-minutes."]}}